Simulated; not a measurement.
{"material": "amorphous La₂Si₂O₇", "defect": "interstitial N", "method": "These results are calculated by density functional theory, in the hybrid HSE06 unless a key names another functional. The film is modelled by 6 periodic cells, with no surface, which were chosen from 8 for a low energy, a wide gap and few dangling bonds. First the learned potential PET-MAD-S 1.6 quenched them from the melt at about 70 K/ps, with springs to keep hot anions from pairing. r²SCAN then aged each by keeping whichever of over 100 local disturbances lowered it, and r²SCAN+rVV10 relaxed it to zero stress. Plain r²SCAN then relaxed its atoms once more. Each site is a random hollow of a cell. The film only relaxes about the defect, and isn't melted or annealed with it, so an impurity that was there during growth may be bonded otherwise. The search can move the defect by a bond or more, and to another place at each charge. Our plane-wave PAW DFT code relaxed each charge at fixed volume and spin, first in r²SCAN (500 eV) from distorted starts and from the neighbouring charges' structures, and then in HSE06 (450 eV) from the best of those, at Γ. Spin–orbit coupling and zero-point motion are left out. Charged cells have Kumagai and Oba's correction, and vertical levels that of Gake et al., both in our own code, with the film's dielectric constants from perturbation theory in r²SCAN, at Γ in one to three of its cells.", "known_error": "In our tests, mostly on vacancies, H and main-group guests in oxides and nitrides, a site's thermodynamic level in HSE06 moved by 0.05 eV in VASP at the same structures (root mean square), by 0.2 in a cell four times as large, and by 0.2 with 60% more starts, which moved a mean of six sites by 0.1. Most hardly moved, and a few by 1 eV or more. Those starts moved HSE06's vertical levels by 0.4 eV, and formation energies in both HSE06 and r²SCAN by 0.2, apart from two sites in Si₃N₄. Where we compared them, HSE06's gaps of such cells lay from about 1.5 eV under measured ones (SiO₂ and AlN) to about 1 over (Nb₂O₅), so whether a level near an edge is in a real film's gap isn't settled.", "check_against_measurements": "In HSE06, eleven vertical levels in amorphous oxides were 0.9 eV from measured absorption, photoemission and detrapping energies (root mean square), which misses our bar of 0.6, though an absorption also has the attraction that these leave out. The error in a change was 1.2 eV, against 2.1 for predicting none. HSE06's thermodynamic levels in two silicate glasses failed against redox potentials in melts: under 80% of pairs were in order, and changes were worse than predicting none. A melt compensates each charge and these cells don't, and the errors follow the defect's charge, by about 1 eV for each unit.", "definitions": "A level is the Fermi level at which two relaxed charges are equal in energy, whatever barrier lies between them. A vertical level keeps the atoms of its first charge, and has no attraction between electron and hole. Each method's edges are its own highest filled and lowest empty levels of the same cell with nothing added. They can be tail states, and they and the film's own traps can lie on the miscoordinated atoms that a fast quench leaves. U is the level at which a charge gains an electron less that at which it loses one. It is given only at sites where every carrier is on or beside the defect, so its mean needn't be the difference of the mean levels. A carrier counts as spread if under about half of it lies in a sphere of 15 atoms' volume. So small a cell can't hold a shallow, hydrogen-like state. A state with no unpaired electron is spin-restricted. Each method has its own state of each charge, which is the lowest that it found, except that one with a spread carrier has to be 0.7 eV lower to count, and one with a carrier trapped elsewhere 0.5 eV. Charges that weren't tried can be lower, as the film itself can trap further carriers. A bond is any contact within 0.45 Å of the covalent radii's sum that no third atom bridges at over 80°. Formation energies have the Fermi level at the method's own valence edge, and exchange atoms with N₂ molecules. They leave out what the glass itself gained, where undoing the defect shows a gain. An atom's spin or share is that in its Voronoi cell.", "charges_tried": ["+1", "0", "−1", "−2", "−3"], "site": "4 of 6", "place_angstrom": [6.24, 0.32, 2.76], "the_host_cells_atoms_by_number_of_bonds_in_r2scan": {"La": {"7": 9, "8": 11}, "O": {"2": 6, "3": 37, "4": 27}, "Si": {"4": 20}}, "structure_before_relaxing_made_from_the_r2scan_host": {"lattice_angstrom": [[11.594, 0.433, 0.045], [0.423, 11.785, 0.27], [0.039, 0.266, 11.547]], "positions_angstrom": {"La1": [11.69, 1.93, 10.13], "La2": [5.4, 6.69, 3.81], "La3": [5.54, 3.78, 9.03], "La4": [1.68, 7.11, 2.46], "La5": [2.42, 5.55, 10.55], "La6": [10.77, 10.12, 4.49], "La7": [8.14, 5.8, 6.64], "La8": [7.86, 1.91, 0.59], "La9": [6.94, 9.87, 1.71], "La10": [2.31, 8.51, 5.87], "La11": [8.22, 9.17, 9.61], "La12": [11.23, 7.42, 8.13], "La13": [4.3, 11.31, -0.35], "La14": [8.88, 5.69, 10.52], "La15": [5.72, 9.76, 6.34], "La16": [11.24, 1.86, 6.17], "La17": [9.52, 6.13, 2.95], "La18": [7.69, 0.69, 6.08], "La19": [2.5, 3.75, 3.77], "La20": [3.79, 1.37, 6.9], "O21": [11.83, 5.57, 4.06], "O22": [1.17, 5.06, 8.59], "O23": [5.04, 6.18, 0.65], "O24": [7.42, 1.89, 9.53], "O25": [5.51, 12.78, 9.32], "O26": [6.96, 2.61, 4.5], "O27": [6.04, 2.8, 6.89], "O28": [5.96, 5.86, 8.06], "O29": [0.39, 9.15, 11.38], "O30": [3.55, 8.46, 3.29], "O31": [6.94, 7.68, 5.48], "O32": [5.33, 1.5, 0.43], "O33": [8.02, 8.3, 3.1], "O34": [1.81, 0.94, 11.66], "O35": [9.4, 1.95, 4.73], "O36": [0.67, 3.67, 10.91], "O37": [2.05, 1.39, 5.09], "O38": [5.17, 3.83, 1.8], "O39": [0.91, 8.43, 4.11], "O40": [6.08, 4.99, 5.26], "O41": [8.93, 7.01, 8.53], "O42": [1.37, 4.0, 6.07], "O43": [10.89, 7.77, 1.8], "O44": [10.59, 5.49, 6.58], "O45": [0.71, 11.15, 8.43], "O46": [10.34, 11.55, 6.72], "O47": [8.82, 4.54, 4.57], "O48": [3.11, 2.29, 1.72], "O49": [8.54, 3.02, 2.39], "O50": [0.53, 2.5, 1.81], "O51": [6.31, 8.57, 8.31], "O52": [4.29, 7.69, 7.0], "O53": [1.46, 4.9, 1.29], "O54": [5.73, 9.53, 3.85], "O55": [9.49, 2.04, 7.83], "O56": [4.49, 10.74, 1.95], "O57": [4.0, 3.8, 10.99], "O58": [3.32, 5.77, 3.69], "O59": [3.26, 3.56, 8.01], "O60": [9.45, 9.68, 0.51], "O61": [6.91, 4.52, 11.41], "O62": [11.02, 10.83, 2.35], "O63": [8.01, 4.22, 8.55], "O64": [0.96, 11.17, 5.2], "O65": [8.16, 10.04, 5.28], "O66": [7.0, 11.34, 10.95], "O67": [2.44, 0.51, 9.03], "O68": [9.53, 3.19, 10.31], "O69": [7.12, 7.39, 10.9], "O70": [3.52, 10.73, 4.56], "O71": [10.12, 7.74, 10.82], "O72": [5.87, 11.94, 6.24], "O73": [5.31, 8.88, 0.04], "O74": [7.66, 11.35, 8.43], "O75": [1.63, 0.33, 2.7], "O76": [1.45, 7.59, 9.46], "O77": [4.32, 2.97, 4.97], "O78": [2.56, 7.76, 11.76], "O79": [3.18, 10.48, 7.41], "O80": [0.26, 9.03, 6.87], "O81": [9.88, 0.77, 11.46], "O82": [1.09, 6.57, 6.18], "O83": [2.54, 9.91, 10.04], "O84": [10.27, 9.83, 8.85], "O85": [8.49, 11.58, 1.96], "O86": [7.05, 5.7, 2.22], "O87": [4.61, 7.21, 9.77], "O88": [10.37, 4.9, 1.03], "O89": [0.79, 2.45, 7.99], "O90": [9.53, 7.72, 5.08], "Si91": [0.27, 3.86, 0.87], "Si92": [10.62, 8.49, 0.39], "Si93": [7.01, 12.23, 9.6], "Si94": [9.93, 11.14, 1.26], "Si95": [1.67, 3.8, 7.73], "Si96": [8.14, 8.49, 4.73], "Si97": [11.13, 10.62, 7.77], "Si98": [1.75, 8.6, 10.66], "Si99": [2.35, 10.9, 8.71], "Si100": [4.25, 9.9, 3.3], "Si101": [8.48, 3.08, 3.99], "Si102": [5.8, 3.42, 5.39], "Si103": [5.27, 7.3, 8.23], "Si104": [6.13, 5.0, 1.11], "Si105": [5.52, 7.63, 11.11], "Si106": [1.83, 0.02, 4.26], "Si107": [8.7, 2.83, 8.96], "Si108": [11.91, 5.7, 5.68], "Si109": [1.73, 1.4, 1.53], "Si110": [4.41, 2.76, 0.8], "N111": [6.24, 0.32, 2.76]}}, "gap_in_hse06_ev": 5.71, "gap_in_r2scan_ev": 4.49, "levels": [{"charges": "+1/0", "above_valence_edge_in_hse06_ev": 3.23, "below_conduction_edge_in_hse06_ev": 2.48, "above_valence_edge_in_r2scan_ev": 2.41}, {"charges": "0/−1", "above_valence_edge_in_hse06_ev": 2.48, "below_conduction_edge_in_hse06_ev": 3.24, "above_valence_edge_in_r2scan_ev": 1.62}, {"charges": "−1/−2", "above_valence_edge_in_hse06_ev": 4.13, "below_conduction_edge_in_hse06_ev": 1.58, "above_valence_edge_in_r2scan_ev": 3.12}, {"charges": "−2/−3", "above_valence_edge_in_hse06_ev": 2.87, "below_conduction_edge_in_hse06_ev": 2.85, "above_valence_edge_in_r2scan_ev": 2.02}, {"charges": "+1/−1", "above_valence_edge_in_hse06_ev": 2.85, "below_conduction_edge_in_hse06_ev": 2.86, "above_valence_edge_in_r2scan_ev": 2.01}, {"charges": "−1/−3", "above_valence_edge_in_hse06_ev": 3.5, "below_conduction_edge_in_hse06_ev": 2.21, "above_valence_edge_in_r2scan_ev": 2.57}], "vertical_levels": [{"from_charge": "+1", "to_charge": "0", "above_valence_edge_in_hse06_ev": 5.23, "below_conduction_edge_in_hse06_ev": 0.49}, {"from_charge": "0", "to_charge": "+1", "above_valence_edge_in_hse06_ev": 0.09, "below_conduction_edge_in_hse06_ev": 5.62}, {"from_charge": "0", "to_charge": "−1", "above_valence_edge_in_hse06_ev": 4.81, "below_conduction_edge_in_hse06_ev": 0.91}, {"from_charge": "−1", "to_charge": "0", "above_valence_edge_in_hse06_ev": 0.7, "below_conduction_edge_in_hse06_ev": 5.01}, {"from_charge": "−2", "to_charge": "−1", "above_valence_edge_in_hse06_ev": 0.82, "below_conduction_edge_in_hse06_ev": 4.89}, {"from_charge": "−2", "to_charge": "−3", "above_valence_edge_in_hse06_ev": 4.87, "below_conduction_edge_in_hse06_ev": 0.84}, {"from_charge": "−3", "to_charge": "−2", "above_valence_edge_in_hse06_ev": 1.47, "below_conduction_edge_in_hse06_ev": 4.25}], "u_by_charge_in_hse06_ev": {"0": -0.76, "−1": 1.66, "−2": -1.26}, "states_in_hse06": [{"charge": "+1", "unpaired_electrons": 2, "carriers": "on or beside the defect", "lowest_of_the_charges_tried_at_fermi_levels": "below 2.85 eV", "formation_energy_in_hse06_ev": 0.36, "formation_energy_in_r2scan_ev": 1.09, "correction_included_in_hse06_ev": 0.11, "bonds_of_the_added_N": "O at 1.25, La at 2.59 Å", "new_bonds_between_anions": ["O56–N111 at 1.25 Å"], "atoms_with_most_spin": [{"atom": "N111", "spin": 1.36}, {"atom": "O56", "spin": 0.49, "from_the_added_atom_angstrom": 1.2, "bonds": "N at 1.25, La at 2.47, La at 2.54 Å"}], "other_minima": [{"uncorrected_energy_over_this_in_hse06_ev": 0.5, "unpaired_electrons": 0}], "unpaired_electrons_tried_in_either_method": [0, 2], "starts": {"HSE06": 2, "r²SCAN": 34}, "largest_force_ev_per_angstrom": 0.021, "relaxed_positions_of_atoms_that_moved_over_0.15_angstrom": {"La1": [11.64, 1.8, 10.06], "La3": [5.59, 3.53, 9.03], "La4": [1.77, 7.07, 2.33], "La5": [2.51, 5.74, 10.37], "La6": [10.94, 9.91, 4.62], "La7": [8.05, 5.71, 6.72], "La8": [7.96, 2.01, 0.72], "La9": [7.0, 9.94, 1.58], "La10": [2.36, 7.85, 6.56], "La12": [11.18, 7.23, 8.25], "La15": [5.57, 9.57, 6.68], "La17": [9.5, 5.91, 2.96], "La18": [7.55, 0.46, 5.85], "La20": [3.78, 1.31, 6.74], "O21": [11.62, 5.19, 4.05], "O22": [1.67, 5.38, 8.19], "O23": [5.16, 6.38, 1.03], "O24": [7.52, 1.77, 9.55], "O26": [6.84, 2.64, 4.41], "O27": [5.98, 2.67, 6.82], "O28": [6.21, 5.74, 8.49], "O30": [3.65, 8.58, 2.58], "O31": [6.93, 7.74, 5.67], "O32": [5.41, 1.78, 0.11], "O33": [7.21, 8.4, 3.23], "O34": [1.91, 0.75, 11.61], "O35": [9.23, 2.04, 5.04], "O36": [0.19, 4.95, 10.4], "O39": [1.64, 8.73, 4.23], "O40": [5.95, 5.0, 5.4], "O44": [10.52, 5.24, 6.68], "O47": [8.68, 4.59, 4.7], "O48": [3.08, 2.44, 1.42], "O49": [8.71, 3.03, 2.57], "O50": [0.53, 2.59, 0.48], "O51": [6.39, 8.47, 8.58], "O52": [4.37, 7.35, 7.49], "O54": [4.1, 8.77, 5.07], "O55": [9.88, 1.86, 8.29], "O56": [4.94, 11.38, 1.92], "O57": [4.03, 4.04, 10.85], "O58": [3.16, 5.81, 3.7], "O59": [3.39, 3.44, 7.88], "O61": [7.0, 4.67, 11.6], "O62": [11.02, 10.69, 2.5], "O63": [8.13, 4.02, 8.47], "O64": [0.54, 11.53, 4.83], "O67": [2.5, 0.47, 8.82], "O68": [9.49, 3.19, 10.5], "O69": [7.2, 7.66, 11.25], "O70": [3.02, 10.97, 3.92], "O72": [5.76, 11.71, 6.2], "O73": [5.19, 9.05, 0.15], "O75": [1.24, 1.26, 2.65], "O76": [1.49, 7.82, 9.28], "O79": [3.16, 10.14, 7.49], "O81": [10.06, 0.73, 11.56], "O82": [0.58, 6.59, 5.86], "O83": [2.48, 10.04, 10.15], "O86": [7.07, 5.59, 2.51], "O87": [4.75, 7.15, 10.12], "O89": [0.84, 2.68, 8.12], "O90": [9.4, 7.78, 4.63], "Si91": [0.13, 4.24, 0.4], "Si95": [1.84, 3.87, 7.63], "Si96": [7.97, 8.52, 4.67], "Si100": [3.12, 9.34, 3.87], "Si101": [8.4, 3.11, 4.13], "Si103": [5.46, 7.14, 8.63], "Si104": [6.17, 5.07, 1.3], "Si105": [5.58, 7.77, 11.42], "Si106": [1.48, 0.31, 3.98], "Si107": [8.82, 2.72, 9.1], "Si108": [11.73, 5.51, 5.64], "Si109": [1.68, 1.62, 1.15], "Si110": [4.44, 2.94, 0.62], "N111": [5.27, 0.01, 2.55]}}, {"charge": "0", "unpaired_electrons": 1, "carriers": "on or beside the defect", "formation_energy_in_hse06_ev": 3.59, "formation_energy_in_r2scan_ev": 3.5, "bonds_of_the_added_N": "O at 1.32, Si at 1.77, La at 2.41 Å", "new_bonds_between_anions": ["O56–N111 at 1.32 Å"], "atoms_with_most_spin": [{"atom": "N111", "spin": 0.62}, {"atom": "O56", "spin": 0.29, "from_the_added_atom_angstrom": 1.3, "bonds": "N at 1.32, La at 2.43, La at 2.46 Å"}], "other_minima": [{"uncorrected_energy_over_this_in_hse06_ev": 0.1, "unpaired_electrons": 1}], "unpaired_electrons_tried_in_either_method": [1, 3], "starts": {"HSE06": 2, "r²SCAN": 34}, "largest_force_ev_per_angstrom": 0.041, "relaxed_positions_of_atoms_that_moved_over_0.15_angstrom": {"La1": [11.68, 1.81, 10.05], "La3": [5.59, 3.54, 8.94], "La4": [1.68, 7.35, 2.35], "La5": [2.55, 5.75, 10.49], "La6": [10.92, 10.03, 4.63], "La9": [7.13, 9.76, 1.48], "La10": [2.25, 7.89, 6.16], "La12": [11.28, 7.28, 8.46], "La15": [5.48, 9.56, 6.47], "La16": [11.07, 2.12, 6.3], "La18": [7.54, 0.45, 5.83], "La19": [2.4, 3.85, 3.7], "La20": [3.72, 1.26, 6.71], "O21": [11.67, 5.28, 4.1], "O22": [1.75, 5.31, 8.35], "O23": [5.12, 6.34, 0.83], "O26": [6.77, 2.61, 4.3], "O27": [5.98, 2.59, 6.75], "O28": [6.12, 5.74, 8.26], "O30": [2.98, 9.28, 2.2], "O32": [5.35, 1.68, 0.21], "O33": [7.67, 8.17, 3.14], "O34": [1.91, 0.8, 11.65], "O35": [9.13, 2.09, 5.04], "O36": [0.13, 5.06, 10.46], "O37": [1.8, 1.57, 5.16], "O39": [1.2, 8.46, 4.27], "O40": [5.94, 4.93, 5.38], "O42": [1.51, 4.11, 6.05], "O44": [10.5, 4.71, 6.53], "O47": [8.56, 4.62, 4.56], "O48": [3.04, 2.51, 1.45], "O49": [8.67, 2.93, 2.51], "O50": [0.52, 2.66, 0.46], "O52": [4.31, 7.43, 7.25], "O54": [4.12, 8.79, 4.63], "O55": [9.89, 1.89, 8.33], "O56": [5.25, 11.24, 1.92], "O57": [4.03, 3.96, 10.82], "O58": [3.18, 5.98, 3.74], "O59": [3.44, 3.39, 7.83], "O62": [11.01, 10.72, 2.46], "O63": [8.1, 4.01, 8.44], "O64": [0.43, 11.68, 4.83], "O66": [7.05, 11.2, 10.8], "O67": [2.49, 0.5, 8.86], "O68": [9.46, 3.24, 10.51], "O69": [7.18, 7.66, 11.11], "O70": [3.0, 11.18, 4.15], "O72": [5.73, 11.72, 6.1], "O73": [5.19, 9.01, 0.08], "O75": [1.19, 1.36, 2.67], "O76": [1.56, 7.8, 9.35], "O77": [4.19, 2.96, 4.86], "O79": [3.18, 10.26, 7.42], "O81": [10.04, 0.8, 11.56], "O82": [0.37, 6.46, 6.21], "O83": [2.56, 10.04, 10.12], "O86": [7.06, 5.59, 2.33], "O87": [4.74, 7.18, 9.92], "O88": [10.2, 4.96, 1.06], "O89": [0.89, 2.69, 8.15], "O90": [9.39, 7.6, 5.0], "Si91": [0.1, 4.31, 0.46], "Si95": [1.9, 3.87, 7.68], "Si100": [3.68, 9.87, 3.47], "Si101": [8.33, 3.11, 4.05], "Si102": [5.68, 3.34, 5.32], "Si103": [5.39, 7.16, 8.4], "Si105": [5.55, 7.76, 11.25], "Si106": [1.39, 0.47, 4.05], "Si107": [8.8, 2.74, 9.11], "Si108": [11.69, 5.41, 5.71], "Si109": [1.65, 1.69, 1.17], "Si110": [4.41, 2.9, 0.62], "N111": [4.86, -1.42, 2.64]}}, {"charge": "−1", "unpaired_electrons": 0, "carriers": "on or beside the defect", "lowest_of_the_charges_tried_at_fermi_levels": "above 2.85 eV and below 3.50 eV", "formation_energy_in_hse06_ev": 6.07, "formation_energy_in_r2scan_ev": 5.12, "correction_included_in_hse06_ev": 0.07, "bonds_of_the_added_N": "O at 1.47, Si at 1.74, La at 2.78 Å", "new_bonds_between_anions": ["O54–N111 at 1.46 Å"], "other_minima": [{"uncorrected_energy_over_this_in_hse06_ev": 0.34, "unpaired_electrons": 0}], "unpaired_electrons_tried_in_either_method": [0, 2], "starts": {"HSE06": 2, "r²SCAN": 35}, "largest_force_ev_per_angstrom": 0.013, "relaxed_positions_of_atoms_that_moved_over_0.15_angstrom": {"La1": [11.6, 1.79, 10.11], "La3": [5.58, 3.58, 8.98], "La4": [1.81, 7.46, 2.35], "La5": [2.5, 5.75, 10.48], "La6": [10.93, 10.03, 4.59], "La10": [2.32, 8.09, 6.15], "La12": [11.25, 7.26, 8.3], "La15": [5.56, 9.51, 6.25], "La16": [11.17, 1.94, 6.31], "La18": [7.58, 0.49, 5.94], "La20": [3.78, 1.25, 6.74], "O21": [11.66, 5.25, 4.15], "O22": [1.67, 5.23, 8.39], "O23": [5.14, 6.28, 0.82], "O26": [6.85, 2.6, 4.39], "O27": [5.99, 2.61, 6.79], "O28": [6.09, 5.77, 8.27], "O30": [2.85, 9.52, 1.98], "O32": [5.33, 1.67, 0.23], "O33": [7.9, 8.19, 3.11], "O35": [9.24, 2.11, 5.09], "O36": [0.1, 5.05, 10.5], "O37": [1.9, 1.52, 5.17], "O39": [1.21, 8.51, 4.23], "O40": [6.0, 4.93, 5.39], "O44": [10.51, 5.09, 6.7], "O47": [8.65, 4.63, 4.57], "O48": [3.04, 2.52, 1.48], "O49": [8.7, 2.87, 2.55], "O50": [0.49, 2.66, 0.51], "O52": [4.29, 7.48, 7.26], "O54": [4.21, 8.44, 4.64], "O55": [9.83, 1.87, 8.31], "O56": [4.95, 11.13, 1.95], "O57": [4.03, 3.99, 10.86], "O58": [3.24, 5.91, 3.6], "O59": [3.4, 3.35, 7.88], "O62": [10.93, 10.81, 2.47], "O63": [8.09, 4.02, 8.47], "O64": [0.62, 11.56, 4.88], "O65": [8.09, 10.01, 5.14], "O67": [2.49, 0.49, 8.83], "O68": [9.5, 3.23, 10.5], "O69": [7.18, 7.5, 11.02], "O70": [3.2, 11.24, 4.0], "O71": [10.02, 7.83, 10.9], "O72": [5.81, 11.73, 6.14], "O75": [1.19, 1.34, 2.68], "O76": [1.47, 7.78, 9.33], "O79": [3.12, 10.29, 7.35], "O82": [0.68, 6.48, 6.14], "O86": [7.18, 5.58, 2.23], "O87": [4.72, 7.22, 9.92], "O88": [10.2, 4.97, 1.11], "O89": [0.83, 2.62, 8.19], "Si91": [0.09, 4.32, 0.5], "Si95": [1.85, 3.79, 7.72], "Si100": [3.92, 10.27, 2.88], "Si103": [5.39, 7.22, 8.39], "Si105": [5.59, 7.7, 11.24], "Si106": [1.53, 0.43, 4.02], "Si107": [8.79, 2.74, 9.12], "Si108": [11.75, 5.46, 5.75], "Si109": [1.65, 1.7, 1.18], "Si110": [4.42, 2.9, 0.64], "N111": [4.62, -2.56, 3.45]}}, {"charge": "−2", "unpaired_electrons": 1, "carriers": "on or beside the defect", "formation_energy_in_hse06_ev": 10.2, "formation_energy_in_r2scan_ev": 8.23, "correction_included_in_hse06_ev": 0.36, "bonds_of_the_added_N": "Si at 1.72, La at 2.49, La at 2.61, La at 2.67 Å", "atoms_with_most_spin": [{"atom": "N111", "spin": 0.68}, {"atom": "O54", "spin": 0.22, "from_the_added_atom_angstrom": 2.2, "bonds": "La at 2.27, La at 2.29, La at 2.31 Å"}], "unpaired_electrons_tried_in_either_method": [1], "starts": {"HSE06": 3, "r²SCAN": 27}, "largest_force_ev_per_angstrom": 0.04, "relaxed_positions_of_atoms_that_moved_over_0.15_angstrom": {"La3": [5.61, 3.59, 8.93], "La4": [1.79, 7.41, 2.38], "La5": [2.58, 5.8, 10.5], "La6": [10.97, 9.92, 4.64], "La10": [2.19, 7.24, 6.08], "La12": [11.25, 7.3, 8.54], "La15": [5.17, 9.46, 6.21], "La16": [11.1, 1.88, 6.29], "La18": [7.56, 0.32, 5.85], "La20": [3.8, 1.22, 6.73], "O21": [11.66, 5.09, 4.11], "O22": [1.83, 5.37, 8.31], "O23": [5.19, 6.32, 0.9], "O26": [6.81, 2.57, 4.32], "O27": [6.01, 2.63, 6.76], "O28": [6.09, 5.8, 8.2], "O30": [2.82, 9.47, 2.22], "O32": [5.37, 1.68, 0.21], "O33": [7.83, 8.12, 3.08], "O34": [1.86, 0.79, 11.67], "O35": [9.17, 1.94, 4.99], "O36": [0.17, 5.04, 10.44], "O37": [1.84, 1.53, 5.19], "O39": [0.96, 8.01, 4.33], "O40": [5.96, 4.93, 5.33], "O42": [1.57, 4.15, 6.07], "O44": [10.52, 4.18, 6.41], "O46": [10.38, 11.35, 6.73], "O47": [8.61, 4.54, 4.57], "O48": [3.05, 2.49, 1.43], "O49": [8.71, 2.87, 2.51], "O50": [0.53, 2.67, 0.51], "O52": [4.12, 7.49, 7.47], "O53": [1.4, 5.02, 1.18], "O54": [3.87, 8.15, 4.85], "O55": [9.86, 1.83, 8.34], "O56": [4.85, 11.18, 1.88], "O57": [4.05, 3.98, 10.83], "O58": [3.12, 5.83, 3.71], "O59": [3.46, 3.38, 7.85], "O62": [10.93, 10.72, 2.51], "O63": [8.11, 4.03, 8.44], "O64": [0.68, 11.46, 4.83], "O65": [8.28, 9.95, 5.02], "O68": [9.49, 3.25, 10.48], "O69": [7.22, 7.54, 11.05], "O70": [3.31, 11.3, 4.08], "O72": [5.81, 11.66, 6.13], "O74": [7.8, 11.39, 8.39], "O75": [1.23, 1.33, 2.7], "O76": [1.53, 7.78, 9.44], "O78": [2.68, 7.83, 11.67], "O80": [0.46, 8.87, 6.91], "O81": [9.97, 0.78, 11.6], "O82": [-0.03, 6.16, 6.33], "O84": [10.35, 9.66, 8.83], "O86": [7.21, 5.52, 2.26], "O87": [4.79, 7.16, 9.99], "O88": [10.24, 4.97, 1.04], "O89": [0.89, 2.76, 8.22], "O90": [9.34, 7.47, 5.05], "Si91": [0.13, 4.32, 0.45], "Si95": [1.93, 3.88, 7.7], "Si96": [8.05, 8.38, 4.68], "Si97": [11.24, 10.44, 7.75], "Si100": [3.98, 10.26, 2.94], "Si103": [5.36, 7.23, 8.43], "Si105": [5.63, 7.71, 11.3], "Si106": [1.56, 0.4, 4.05], "Si107": [8.81, 2.75, 9.1], "Si108": [11.59, 5.14, 5.72], "Si109": [1.66, 1.67, 1.19], "Si110": [4.44, 2.9, 0.62], "N111": [4.87, -2.42, 3.34]}}, {"charge": "−3", "unpaired_electrons": 0, "lowest_of_the_charges_tried_at_fermi_levels": "above 3.50 eV", "formation_energy_in_hse06_ev": 13.07, "formation_energy_in_r2scan_ev": 10.25, "correction_included_in_hse06_ev": 0.8, "bonds_of_the_added_N": "Si at 1.67, La at 2.20, La at 2.44 Å", "other_minima": [{"uncorrected_energy_over_this_in_hse06_ev": 0.05, "unpaired_electrons": 0}], "unpaired_electrons_tried_in_either_method": [0], "starts": {"HSE06": 2, "r²SCAN": 17}, "largest_force_ev_per_angstrom": 0.024, "relaxed_positions_of_atoms_that_moved_over_0.15_angstrom": {"La2": [5.33, 6.89, 3.86], "La4": [1.81, 7.25, 2.38], "La5": [2.48, 5.71, 10.28], "La6": [10.98, 9.99, 4.51], "La7": [7.97, 5.7, 6.66], "La10": [2.39, 8.18, 6.23], "La11": [8.07, 9.12, 9.6], "La12": [11.07, 7.4, 8.08], "La15": [5.77, 9.63, 6.26], "O21": [11.71, 5.35, 4.11], "O22": [1.02, 5.07, 8.54], "O23": [5.35, 6.34, 1.1], "O28": [5.87, 5.74, 8.04], "O30": [4.47, 7.94, 5.62], "O31": [7.17, 7.66, 5.51], "O32": [5.47, 1.77, 0.24], "O39": [1.2, 8.43, 4.19], "O44": [10.43, 5.37, 6.63], "O48": [3.24, 2.38, 1.7], "O50": [0.68, 2.62, 1.77], "O51": [5.96, 8.42, 8.36], "O52": [3.51, 7.02, 8.15], "O53": [1.49, 5.04, 1.18], "O55": [9.36, 2.09, 7.69], "O56": [3.69, 8.56, 2.75], "O57": [4.03, 4.03, 11.04], "O59": [3.13, 3.51, 8.09], "O61": [7.05, 4.61, 11.56], "O69": [7.36, 7.39, 11.11], "O73": [5.49, 8.86, -0.04], "O75": [1.67, 0.5, 2.73], "O76": [1.17, 7.69, 9.44], "O78": [2.58, 7.76, 11.58], "O82": [0.85, 6.47, 6.15], "O84": [10.12, 9.82, 8.82], "O86": [7.34, 5.57, 2.43], "O87": [4.93, 6.79, 10.18], "O89": [0.64, 2.45, 8.02], "O90": [9.72, 7.8, 4.98], "Si100": [4.32, 10.0, 3.14], "Si103": [5.06, 7.06, 8.52], "Si104": [6.34, 5.01, 1.34], "Si105": [5.75, 7.56, 11.36], "Si108": [11.75, 5.55, 5.71], "Si109": [1.86, 1.49, 1.51], "Si110": [4.5, 2.91, 0.77], "N111": [4.32, -0.8, 1.59]}}]}